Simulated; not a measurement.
{"formula": "Er4Pt9Al24", "space_group": "P-1", "property": "surface energy and work function", "of": {"face": "(1 0 0)", "termination": "Al, with ErPt3Al7 at 0.81 Å beneath it as cut"}, "method": {"name": "r²SCAN on a slab", "program": "our DFT code", "known_error": "In our r²SCAN tests, work functions were 0.2 eV too low on average and up to 0.7 (37 faces of 16 crystals), and five elements' mean surface energies within 21% of measurement; compounds' are untested."}, "notes": ["The surface stress is rough: in our test on one face of a metal, it went from 0.8 to 1.9 N/m with the mesh and the thickness.", "The cut breaks 20.9 Al–Al (2.66 to 2.95 Å), 12.5 Pt–Al (2.53 to 2.74 Å), 6.3 Er–Al (3.06 to 3.07 Å) and 2.1 Er–Pt (3.28 Å) bonds per nm², for the two new faces together.", "The slab is bare and stoichiometric. A learned potential (PET-OMat) chose its cut and starting positions, from which r²SCAN relaxed it. A reconstruction may have been missed, and no other thickness was tried.", "The values leave out spin–orbit coupling.", "The remaining notes are on the crystal's structure and ground state.", "Er is calculated as trivalent, with its 4f electrons held in the core, so their moment and levels are left out. Its PAW file is pslibrary's, regenerated with an added f projector that was set by agreement with VASP.", "The ground state's values with spin–orbit coupling are our DFT code's without it, plus the changes that VASP finds in r²SCAN, since our DFT code can't add it with our PAW files that hold 4f electrons in the core."], "values": {"surface_energy_J_per_m2": 1.69, "work_function_eV": 4.44, "tensile_surface_stress_averaged_over_directions_N_per_m": 2.2, "outer_atoms_move_out_from_slab_middle_A": {"Al": -0.06}}, "structure": {"cell": {"a": 7.473, "b": 7.475, "c": 13.064, "alpha": 79.07, "beta": 84.54, "gamma": 60.12}, "sites": [["Er", "2i", 0.0013, 0.7324, 0.8078], ["Er", "2i", 0.3319, 0.0624, 0.8077], ["Pt", "1a", 0, 0, 0], ["Pt", "2i", 0.0086, 0.1117, 0.6391], ["Pt", "2i", 0.3248, 0.454, 0.6379], ["Pt", "2i", 0.3282, 0.3283, 0.9999], ["Pt", "2i", 0.3332, 0.2044, 0.3609], ["Al", "2i", 0.0006, 0.352, 0.9447], ["Al", "2i", 0.0006, 0.1859, 0.441], ["Al", "2i", 0.0066, 0.5564, 0.3285], ["Al", "2i", 0.1306, 0.8081, 0.1844], ["Al", "2i", 0.3324, 0.6829, 0.9537], ["Al", "2i", 0.3334, 0.1468, 0.559], ["Al", "2i", 0.3323, 0.5209, 0.4388], ["Al", "2i", 0.3337, 0.9822, 0.0553], ["Al", "2i", 0.3345, 0.8829, 0.3287], ["Al", "2i", 0.336, 0.3979, 0.1831], ["Al", "2i", 0.3402, 0.7695, 0.6699], ["Al", "2i", 0.4582, 0.397, 0.8165]], "relaxed_in": "r²SCAN", "starting_structure": "a calculated one from the Materials Project", "slab": {"atoms": 74, "thickness_A": 13.0, "surface_cell": {"a": 7.48, "b": 13.06, "gamma": 79.1}}}, "ground_state": {"method": "r²SCAN", "program": "our DFT code", "energy_above_hull_meV_per_atom": 0, "magnetic_order_without_4f_moments": "none"}, "run_times": {"this_property": ["The learned potential PET-OMat, first guess at the structure, which DFT may not use (37 atoms): 21 s on 4 vCPUs (AMD EPYC).", "The learned potential PET-OMat, screening and relaxations of candidate slabs, 4 runs: from 57 s (at most 112 atoms, 1 face) to 4.9 min (at most 112 atoms, 12 faces) on 16 vCPUs, summing to 9.8 min.", "Our DFT code, r²SCAN relaxation in a fixed cell, 5 runs (cell with vacuum): from 88 s (37 atoms, 25 k-points, 4 steps) to 4.8 min (74 atoms, 15 k-points, 6 steps) on 16 vCPUs (Intel Xeon), summing to 16 min.", "Our DFT code, r²SCAN single point, 8 runs: from 84 s (37 atoms, 440 k-points) to 6.0 min (74 atoms, 40 k-points, cell with vacuum) on 16 vCPUs, summing to 31 min.", "Together these used 15 vCPU-hours.", "These runs were for 5 cuts of its faces together."]}}